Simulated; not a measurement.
{"formula": "Rb2Pr2USe6", "space_group": "C2/m", "property": "orbital make-up of the electronic states", "method": {"name": "r²SCAN+rVV10, with Löwdin's projections of the states", "program": "our DFT code", "known_error": "In our tests on 61 crystals, our DFT code and VASP agreed within 0.05 eV on a centre and 1 point on a share nine times in ten, but another choice of orbitals often changes a share by 10 to 60% of itself, and typically moves a centre by 0.1 eV, or by 0.3 for an early metal's d and 0.7 for a metal's p."}, "notes": ["Our DFT code projects the states on free atoms' orbitals, made orthogonal by Löwdin's method, and our own script averages over energy, so counts and shares are approximate.", "A shell's centre is the mean energy of the middle 80% of its filled states, over all its element's atoms, and its marks are the means around their 10% and 90% points. Its count includes its share of the bonds, so a formally empty shell has one too.", "Energies are from the valence-band top, and states are counted down to −12 eV, or −17 for Rb 4p, Pr 5d, U 6d and Se 4p. A shell may have gaps between its marks, so its centre is a mean and needn't be a level. Weight in a distant band can pull a mark far out, and the centre too.", "In reality the 5f states of U are much changed by spin–orbit coupling and by correlation, which are left out, so their figures are only a rough guide.", "The shares of the highest filled and the lowest empty state are means over any states that are degenerate with them. Those within 0.3 eV can differ, since a flatter band nearby can outweigh that state.", "The rest of the states lies in shells that aren't named, such as most elements' outer s, or in no orbital, as between the atoms. Most metals' empty p shells aren't projected on, so their neighbours' counts and shares take in part of that weight.", "The d shells of Pr and U are wide enough to take in part of the neighbours' states, so their weight in the filled states can be too high.", "These states are calculated without spin–orbit coupling, which would split Rb 4p and Se 4p.", "The remaining notes are on the crystal's structure and ground state.", "Pr is calculated as trivalent, with its 4f electrons held in the core, so their moment and levels are left out. Its PAW file is pslibrary's, regenerated with an added f projector that was set by agreement with VASP.", "A partly filled 5f shell has several states in r²SCAN, and a calculation can end in one that is up to 0.1 eV per atom above the lowest, with another gap and another ranking of the magnetic orders.", "The ground state's moments on uranium are the spins alone, without the orbital moments that spin–orbit coupling brings. The real moments on uranium, and their order, may be quite different, or they may vanish.", "r²SCAN puts the filled 5f levels of uranium too high and the empty ones too low, so the real gap may be much wider than r²SCAN's.", "The ground state's values with spin–orbit coupling are our DFT code's without it, plus the changes that VASP finds in r²SCAN, since our DFT code can't add it with our PAW files that hold 4f electrons in the core.", "r²SCAN+rVV10 can choose the wrong magnetic order, or give one to a crystal that really has none."], "caution": "The crystal's structure or ground state is in some doubt; see the notes after the results.", "structure": {"cell": {"a": 7.442, "b": 12.847, "c": 8.401, "beta": 107.58}, "sites": [["Rb", "4g", 0, 0.1704, 0], ["Pr", "4h", 0, 0.3335, 0.5], ["U", "2c", 0, 0, 0.5], ["Se", "4i", 0.2505, 0, 0.3024], ["Se", "8j", 0.2275, 0.1607, 0.6985]], "relaxed_in": "r²SCAN+rVV10", "starting_structure": "a calculated one from the Alexandria database"}, "values": {"filled_shells": {"Rb 4p": {"electrons_per_atom": 6.0, "centre_eV": -11.04, "lower_mark_eV": -11.4, "upper_mark_eV": -10.9}, "Pr 5d": {"electrons_per_atom": 1.8, "centre_eV": null, "lower_mark_eV": null, "upper_mark_eV": -1.7}, "U 6d": {"electrons_per_atom": 2.3, "centre_eV": null, "lower_mark_eV": null, "upper_mark_eV": -2.1}, "U 5f": {"electrons_per_atom": 2.9, "centre_eV": -0.59, "lower_mark_eV": -1.9, "upper_mark_eV": 0.0}, "Se 4p": {"electrons_per_atom": 4.7, "centre_eV": -2.14, "lower_mark_eV": -3.1, "upper_mark_eV": -1.3}}, "shares_within_0.3_eV_of_the_valence_band_top_percent": {"U 5f": 85, "Se 4p": 11, "Pr 5d": 2, "the rest": 1}, "shares_within_0.3_eV_of_the_conduction_band_bottom_percent": {"U 5f": 78, "Se 4p": 13, "Pr 5d": 6, "the rest": 3}, "shares_of_the_highest_filled_state_percent": {"U 5f": 79, "Se 4p": 19, "Pr 5d": 1, "the rest": 1}, "shares_of_the_lowest_empty_state_percent": {"U 5f": 78, "Pr 5d": 11, "Se 4p": 8, "the rest": 3}}, "ground_state": {"method": "r²SCAN+rVV10", "program": "our DFT code", "energy_above_hull_meV_per_atom": 23, "magnetic_order_without_4f_moments": "antiferromagnetic"}, "notes_on_the_results": {"notes": ["Part of Pr 5d lies far down, among the s bands, which pull its lower mark down to −10.1 eV, and can pull its centre too, which comes out at −3.01 eV, so neither is given as a value.", "Part of U 6d lies far down, among the s bands, which pull its lower mark down to −12.3 eV, and can pull its centre too, which comes out at −3.86 eV, so neither is given as a value.", "The highest energy at which Rb 4p holds most of the states is −10.77 eV, and the next band begins 7.05 eV above that.", "The remaining notes are on the crystal's structure and ground state.", "In its magnetic order, a distortion strains the crystal by up to 0.2%, which is averaged out in the structure that is given."]}, "run_times": {"this_property": ["Our DFT code, r²SCAN+rVV10 single point with density of states (22 atoms, 48 k-points, 280-point k-mesh for the density of states, spin-polarised): 26 min on 16 vCPUs (Intel Xeon)."]}}